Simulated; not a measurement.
{"formula": "CdGeAs2", "space_group": "I-42d", "property": "the gap, split-off energies, and Rashba and valley splittings of an insulator", "method": {"name": "a study of the band edges with spin–orbit coupling, starting from the crystal as relaxed in r²SCAN+rVV10", "program": "dft", "settings": {"functional": "r2SCAN"}, "run_in": "r²SCAN with spin–orbit coupling", "as_run": ["The DFT code calculated the crystal again in r²SCAN with spin–orbit coupling, self-consistently and with no atom moved."], "in_general": "The DFT code finds the band edges self-consistently with spin–orbit coupling, on the ground state's structure. A Rashba or other linear coefficient is half the slope at which the spins' branches part, from where time reversal joins them. In r²SCAN, split-off energies lie typically 5% under the measurements in Carrier and Wei (arXiv:cond-mat/0403409). One giant Rashba splitting matches Sakano's photoemission (arXiv:1205.3005). The gaps are too narrow. The DFT code gives the levels and spins. Our own scripts take their differences and slopes, and take the crystal field out of a split-off energy by Hopfield's model."}, "notes": ["The DFT code calculated the crystal again in r²SCAN with spin–orbit coupling, self-consistently and with no atom moved."], "structure": {"cell": {"a": 5.956, "c": 11.243}, "sites": [["Cd", "4a", 0, 0, 0], ["Ge", "4b", 0, 0, 0.5], ["As", "8d", 0.2784, 0.25, 0.125]], "relaxed_in": "r²SCAN+rVV10", "starting_structure": "a calculated one from the Materials Project"}, "values": {"band_gap_with_spin–orbit_coupling_in_r²SCAN_in_eV": 0.13, "split-off_energy_of_the_valence_edge_in_r²SCAN_in_eV": null, "spin_splitting_at_the_valence_edge_in_r²SCAN_in_meV": 4, "linear_coefficient_of_the_valence_edge's_spin_splitting_in_r²SCAN_in_eV_Å": 0.33, "share_of_Rashba's_pattern_in_the_valence_edge's_spins_in_r²SCAN_in_%": 0, "share_of_the_valence_edge's_spins_on_one_axis_in_r²SCAN_in_%": 50, "overall_share_of_the_valence_edge's_spins_on_one_axis_in_r²SCAN_in_%": 50, "split-off_energy_of_the_conduction_edge_in_r²SCAN_in_eV": null, "spin_splitting_at_the_conduction_edge_in_r²SCAN_in_meV": 0, "linear_coefficient_of_the_conduction_edge's_spin_splitting_in_r²SCAN_in_eV_Å": 0.08, "share_of_Rashba's_pattern_in_the_conduction_edge's_spins_in_r²SCAN_in_%": 0, "share_of_the_conduction_edge's_spins_on_one_axis_in_r²SCAN_in_%": 50, "overall_share_of_the_conduction_edge's_spins_on_one_axis_in_r²SCAN_in_%": 50, "valley_splitting_of_the_valence_edge_in_r²SCAN_in_meV": 0}, "notes_on_the_results": {"notes": ["Band gap with the coupling: 0.13 eV, direct, at Γ, against 0.18 eV without it.", "Without the coupling, the valence edge at Γ has three levels within 240 meV. With it, the second pair of levels there lies 185 meV lower than the first, and the third 450 meV lower. The closest fit to one threefold level has a split-off energy of 312 meV. That doesn't count as a value, since the coupling may have carried them past the other edge.", "Without the coupling, the conduction edge isn't a threefold level that lies clear of the other bands, so it gets no split-off energy.", "Spins at the valence edge: the band's two branches lie 3.7 meV apart. The edge lies 0.005 Å⁻¹ from Γ, where time reversal makes them meet, and under 1 meV higher than the band there. Near Γ they part by 2αk, with a linear coefficient α of 0.33 eV Å across [0 0 1] and next to nothing along it. The spins turn the opposite way to k as k goes round the point, in Dresselhaus's pattern. Their component along any one axis makes up at most 50% of their squared length, with each direction of k weighted by its splitting squared. By the same measure, Rashba's pattern makes up 0%.", "Spins at the conduction edge: the band's two branches lie within 1 meV of each other. Near Γ they part by 2αk, with a linear coefficient α of 0.08 eV Å across [0 0 1] and next to nothing along it. The spins turn the opposite way to k as k goes round the point, in Dresselhaus's pattern. Their component along any one axis makes up at most 50% of their squared length, with each direction of k weighted by its splitting squared. By the same measure, Rashba's pattern makes up 0%."]}, "run_times": {"this_calculation": ["r²SCAN single point, 2 runs (8 atoms): 9 s (75 k-points) and 12 s (200 k-points) on 4 vCPUs (AMD EPYC).", "r²SCAN single point with band energies, 3 runs (8 atoms, 147 k-points): from 10 s (bands at 3 k-points) to 40 s (bands at 70 k-points) on 4 vCPUs, summing to 61 s.", "r²SCAN+SOC single point with band energies (8 atoms, 75 k-points, with a search for the band edges over many further k-points): 58 s on 16 vCPUs (AMD EPYC).", "Together these used 21 vCPU-minutes."]}}